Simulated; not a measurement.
{"formula": "SrRuIrSn2", "space_group": "P4/nmm", "property": "optical response and colour of a metal", "method": {"name": "r²SCAN", "program": "dft", "known_error": "In our tests on 21 metals, its reflectance near 633 nm missed the measured one by 4 percentage points in the median, but by 19 to 28 in copper, TiN and AuAl₂, and in an earlier test by 38 in VN."}, "notes": ["The spectrum is that of independent particles, without local fields or spin–orbit coupling. The free electrons' damping isn't calculated, but taken as 0.1 eV. The transitions between bands are smeared by 0.1 eV, and their lifetimes, which would smooth peaks and dips, are left out.", "A reflectance is a flat surface's at normal incidence, and the colour is that of its mirror reflection in daylight. They and ε are means over polarisations. The film is free-standing and has that mean ε, and the sunlight is AM1.5G. The sphere is far smaller than the wavelength, and a value for a range is a mean over photon energy.", "The lowest plasmon is taken as the first energy at which ε₁ rises through zero with an ε₂ under 2, or under 5 if that zero is sharp. The strongest peak of energy loss can lie far higher. Over 8 eV ε₁ often grazes zero, so the plasmon can be many eV wide, and another zero could have counted. Its energy hasn't been tested against measurement."], "structure": {"origin_choice": 2, "cell": {"a": 4.612, "c": 10.537}, "sites": [["Sr", "2c", 0.25, 0.25, 0.2354], ["Ru", "2a", 0.75, 0.25, 0], ["Ir", "2c", 0.25, 0.25, 0.6265], ["Sn", "2b", 0.75, 0.25, 0.5], ["Sn", "2c", 0.25, 0.25, 0.8802]], "relaxed_in": "r²SCAN", "starting_structure": "a calculated one from the Open Quantum Materials Database"}, "values": {"unscreened_plasma_energy_of_free_electrons_eV": 3.79, "least_unscreened_plasma_energy_over_polarisations_eV": 2.42, "polarisation_of_plasmon_and_onset": "across c", "lowest_plasmon_eV": 12.66, "interband_onset_eV": null, "reflectance_percent": {"450 nm": 50, "550 nm": 58, "633 nm": 61, "650 nm": 60}, "permittivity_at_633_nm": {"ε1": -6.9, "ε2": 19}, "interband_ε2": {"0.5 eV": 45, "0.75 eV": 32, "1 eV": 37, "1.25 eV": 25, "1.5 eV": 24, "2 eV": 18, "3 eV": 8.1, "5 eV": 5.9}, "plasmonic_quality_−ε1/ε2_at_633_nm": 0.37, "colour_CIELAB": {"L*": 81, "a*": 0, "b*": 8, "C*": 8}, "sunlight_absorbed_by_an_opaque_piece_percent": 41, "daylight_through_a_10_nm_film_percent": 30, "width_of_hyperbolic_range_eV": 0.0, "absorption_of_a_small_sphere_in_water_um2_per_um3": {"400 to 700 nm": 24, "700 to 1350 nm": 5.5}, "mean_interband_ε2_from_800_to_2500_nm": 31}, "ground_state": {"method": "r²SCAN", "program": "dft", "energy_above_hull_meV_per_atom": 92, "magnetic_order": "none"}, "notes_on_the_results": {"notes": ["The free electrons' plasma energy is 3.79 eV (4.3 across c and 2.4 along c). The plasmon is given for light polarised across c, where the crystal conducts best. That polarisation's ε₁ first rises through zero at 3.80 eV, but with an ε₂ of 5.2 that is too damped to count as a plasmon. The lowest zero that is sharp, or has little loss, is the plasmon at 12.66 eV.", "For light polarised across c, the ε₂ of the transitions between bands is already over 1 at 0.3 eV, the lowest energy that is looked at, so no onset is given. A clear window, in which it stays under 1 just above the plasmon, is looked for only where the plasmon lies under 5 eV.", "The absorption of a small sphere of it in water has no strong, clear peak between 0.5 and 5 eV, but rises to 56 μm² per μm³ by 5 eV. The sphere's plasmon needs ε₁ near −3.5 and a small ε₂.", "From 5.15 eV to 5.85 eV, ε₁ is negative for one polarisation and positive for another, and that is the widest of several such stretches. But to count as hyperbolic it has to be larger in size than ε₂ in both, and no such range is 0.05 eV wide. Within that stretch it comes nearest at 5.36 eV, where ε is 2.0 + 4.5i across c and −1.2 + 6.4i along c."]}, "run_times": {"this_property": ["r²SCAN single point with independent-particle optics (10 atoms, 256 k-points, 128-point k-mesh for the optics, 168 bands, k·p interpolation between the k-points): 2.7 min on 4 vCPUs (Intel Xeon)."]}}